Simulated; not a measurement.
{"formula": "Ba2ZnMoO6", "space_group": "Fm-3m", "property": "point defect", "of": {"defect": "N on O's site"}, "method": {"name": "HSE06 supercell at one k-point, with the atoms held where r²SCAN left them after a search in PBEsol, and corrected for its size", "program": "VASP 6.6.1, with our DFT code for the band gap and the permittivities, and pydefect 0.10.1 for the correction", "known_error": "Only two deep acceptors' levels were checked, which were 0.06 and 0.13 eV deeper than measured."}, "notes": ["VASP then ran HSE06 on six of the defect's structures and on the perfect cell, with the atoms held. Those are the states that were stable in r²SCAN or might become so, and the hybrid hasn't tested any other charge. The valence-band top is the perfect cell's highest level, moved by r²SCAN's step from its k-point to the true top, and the gap of 3.6 eV is HSE06's by our DFT code.", "In such a compound of Mo, HSE06's gap may be too wide as well as too narrow, and the levels' depths err with it.", "The remaining notes are on the crystal's structure and ground state.", "The gap in r²SCAN is typically 20 to 30% too narrow, by our tests."], "caution": "Some of these results are doubtful; see the notes after them.", "values": {"host_band_gap_eV": 3.62, "stable_charges": null, "transition_levels": [{"charges": "+3/+2", "above_valence_band_eV": 1.42, "below_conduction_band_eV": 2.21}, {"charges": "+2/-1", "above_valence_band_eV": null, "below_conduction_band_eV": null}]}, "structure": {"cell": {"a": 8.111}, "sites": [["Ba", "8c", 0.25, 0.25, 0.25], ["Zn", "4a", 0, 0, 0], ["Mo", "4b", 0.5, 0.5, 0.5], ["O", "24e", 0.2626, 0, 0]], "relaxed_in": "r²SCAN", "starting_structure": "a calculated one from the Materials Cloud three-dimensional crystals database, as copied in the data set Massive Atomic Diversity"}, "ground_state": {"method": "r²SCAN", "program": "our DFT code", "energy_above_hull_meV_per_atom": 0, "magnetic_order": "none"}, "notes_on_the_results": {"notes": ["Charges from +3 to −1 were calculated, in a supercell of 60 atoms whose images lie 9.9 Å apart. There, at one mean-value k-point, away from Γ, VASP relaxed 18 defect structures with PBEsol, and then, with r²SCAN, the best at each charge that the defect held. A relaxation stops, often at its first step in the second functional, once it is predicted to gain under 4 meV more in the first or 8 meV in the second, and that gain is counted. One that runs out of steps may have up to 50 meV left. The size correction (after Kumagai and Oba) uses a static permittivity of 39.", "The study in r²SCAN has these doubts. The closed shell at a charge of +1 came out unstable beside a stable open one, from whose structure it wasn't started. So a lower form or spin of it may have been missed, and its energy and levels aren't settled. That charge may be the lowest in mid-gap, so the energy there isn't settled. The hybrid ran only on its structures, so a level beside a charge of +1 isn't settled here either.", "As the Fermi level rises through the gap, the defect's charge seems to go from +3 to +2, then −1. (+3/+2) lies 1.42 eV above the valence-band top and 2.21 eV below the conduction-band bottom. (+2/−1) isn't settled, and came out 1.67 eV above the valence-band top and 1.95 eV below the conduction-band bottom. It takes more than one electron at once (negative U), and there the charge +1 lies 0.30 eV higher and 0 lies 0.34 eV higher.", "Counting from the valence-band top, the study from r²SCAN's energies, in the same gap, has (+3/+2) at 1.22 eV; (+2/−1) at 1.57 eV. Not all of that study's levels are settled.", "At a charge of −1, it has 1 Mo at 1.77 Å and 1 Zn at 2.07 Å, where O had 1 Mo at 1.93 Å and 1 Zn at 2.13 Å. At a charge of +2, with one unpaired electron and 61% of the atoms' spin on one N, it has 1 O at 1.35 Å and 1 Zn at 2.09 Å, where O had 1 Mo at 1.93 Å and 1 Zn at 2.13 Å (of which 1 Mo is now 2.19 Å away), and one O atom has moved 1.6 Å towards the defect's site. At a charge of +3, it has 2 O at 1.37 to 1.56 Å and 1 Mo at 1.95 Å, where O had 1 Mo at 1.93 Å and 1 Zn at 2.13 Å (of which 1 Zn is now 3.51 Å away), and lies 1.6 Å off the site.", "At a charge of −1, HSE06 leaves a force of 0.9 eV/Å, net of any in the perfect cell, on an atom, so that state might gain up to some tenths of an eV by relaxing.", "No charge more positive than +3 was calculated, though it may reach one, so a level may be missing. Only the nearest neighbours are listed, so longer bonds may be left out."]}, "run_times": {"this_property": ["Our DFT code, r²SCAN single point (10 atoms, 4×4×4 k-mesh): 4 s on 4 vCPUs (Intel Xeon 6975P-C).", "Our DFT code, HSE06 single point with band energies (10 atoms, 4×4×4 k-mesh, bands at 2 k-points): 24 s on 16 vCPUs (AMD EPYC).", "Our DFT code, r²SCAN single point with band energies (10 atoms, 5×5×5 k-mesh, bands at 4 k-points): 4 s on 4 vCPUs (AMD EPYC).", "Our DFT code, r²SCAN DFPT Γ-point phonons, permittivity and Born charges with their ground state (10 atoms, 5×5×5 k-mesh, further k-points of its own for the field's response): 19 s on 16 vCPUs (AMD EPYC).", "pydefect, finite-size charge corrections, 31 runs: 1 to 3 s each on 4 vCPUs, summing to 63 s.", "Its runs, timed or not, include those on the perfect crystal, and the semilocal search for the defect's structures."]}}